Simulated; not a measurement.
{"formula": "Ba5Si", "space_group": "C2/m", "property": "orbital make-up of the electronic states", "method": {"name": "r²SCAN, with Löwdin's projections of the states", "program": "our DFT code", "known_error": "In our tests on 61 crystals, our DFT code and VASP agreed within 0.05 eV on a centre and 1 point on a share nine times in ten, but another choice of orbitals often changes a share by 10 to 60% of itself, and typically moves a centre by 0.1 eV, or by 0.3 for an early metal's d and 0.7 for a metal's p."}, "notes": ["Our DFT code projects the states on free atoms' orbitals, made orthogonal by Löwdin's method, and our own script averages over energy, so counts and shares are approximate.", "A shell's centre is the mean energy of the middle 80% of its filled states, over all its element's atoms, and its marks are the means around their 10% and 90% points. Its count includes its share of the bonds, so a formally empty shell has one too.", "Energies are from the Fermi level, and states are counted down to −17 eV. A shell may have gaps between its marks, so its centre is a mean and needn't be a level. Weight in a distant band can pull a mark far out, and the centre too.", "Densities of states are of both spins, and are converged to about 5%, except beside narrow peaks and in dips. Those at the Fermi level are averaged over about 0.1 eV, so beside a steep edge they take in its tail.", "The rest of the states lies in shells that aren't named, such as most elements' outer s, or in no orbital, as between the atoms. Most metals' empty p shells aren't projected on, so their neighbours' counts and shares take in part of that weight.", "The empty d shell of Ba is projected on for the shares, and not for the counts.", "The d shell of Ba is wide enough to take in part of the neighbours' states, so its weight at the Fermi level can be too high.", "These states are calculated without spin–orbit coupling, which would split Ba 5p."], "caution": "The crystal's structure or ground state is in some doubt; see the notes after the results.", "structure": {"cell": {"a": 15.51, "b": 4.335, "c": 11.121, "beta": 118.27}, "sites": [["Ba", "2a", 0, 0, 0], ["Ba", "4i", 0.3444, 0, 0.2521], ["Ba", "4i", 0.387, 0, 0.6104], ["Si", "2c", 0, 0, 0.5]], "relaxed_in": "r²SCAN", "starting_structure": "a calculated one from the Alexandria database"}, "values": {"filled_shells": {"Ba 5p": {"electrons_per_atom": 6.0, "centre_eV": -14.6, "lower_mark_eV": -15.0, "upper_mark_eV": -14.1}, "Si 3p": {"electrons_per_atom": 4.3, "centre_eV": -1.22, "lower_mark_eV": -2.3, "upper_mark_eV": -0.4}}, "states_at_the_fermi_level_per_eV_per_atom": 0.59, "mean_states_per_eV_per_atom_in_ranges_from_the_fermi_level": {"−1.5 to 0 eV": 1.03, "−0.3 to 0 eV": 0.82, "0 to 0.3 eV": 0.86, "0 to 1.5 eV": 1.44}, "shares_at_the_fermi_level_percent": {"Ba 5d": 70, "Si 3p": 9, "the rest": 21}, "states_at_the_fermi_level_per_eV_per_atom_of_its_element": {"Ba 5d": 0.49, "Si 3p": 0.32}}, "ground_state": {"method": "r²SCAN", "program": "our DFT code", "energy_above_hull_meV_per_atom": 70, "magnetic_order": "antiferromagnetic"}, "notes_on_the_results": {"notes": ["Within 1.5 eV of the Fermi level the density of states, per eV and atom and averaged over about 0.1 eV, is highest (2.08) at +1.10 eV. Within 1.5 eV of the Fermi level it is lowest (0.59) at −0.05 eV.", "The remaining notes are on the crystal's structure and ground state.", "DFT often gives a metal weak moments that the real one lacks, so this one's may not be real.", "Against the structure on which the magnetic orders were first compared, the lowest one's relaxation strains the crystal by up to 2.8% and shifts atoms by up to 0.07 Å."]}, "run_times": {"this_property": ["Our DFT code, r²SCAN single point with density of states, 2 runs (12 atoms, 9×9×9 k-mesh, 16×16×16 k-mesh for the density of states, spin-polarised): 21 to 25 min each on 16 vCPUs (AMD EPYC).", "Our DFT code, r²SCAN single point with density of states, 2 runs (12 atoms, 9×9×9 k-mesh, 16×16×16 k-mesh for the density of states, spin-polarised): 20 to 22 min each on 32 vCPUs.", "Our DFT code, r²SCAN single point with density of states, with its SCF unconverged, 2 runs (12 atoms, 9×9×9 k-mesh, 16×16×16 k-mesh for the density of states, spin-polarised): 14 to 16 min each on 16 vCPUs (AMD EPYC).", "Together these used 43 vCPU-hours.", "Of these, the runs added for the analysis of the shells (methods run: r²SCAN) used 22 vCPU-hours.", "Of these, the runs added for the analysis of the Fermi level (methods run: r²SCAN) used 21 vCPU-hours.", "A calculation may also rest on runs that weren't added for it."]}}